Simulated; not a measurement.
{"formula": "Ca2Pd4CuSb3", "space_group": "P-4m2", "property": "Bader charges", "method": {"name": "r²SCAN, with Bader's analysis of the density", "program": "our DFT code", "known_error": "In our tests on over 100 crystals, our DFT code's and VASP's mean charges of an element differed by 0.01 e in the median, and by about 0.3 e at most, in perchlorates, where our DFT code's match a calculation with all the electrons."}, "notes": ["Sites are numbered by element in the order of the structure's list, and are given only where an element's atoms differ by 0.05 e or more.", "A Bader charge is not an oxidation state: in a salt it's usually smaller, and in an alloy it also counts how the atoms share the space.", "Our own script averages the atoms' charges, and gives any maximum of the density on a bond between two like atoms of a non-metal or metalloid to those atoms.", "Electrons between the atoms, as in an electride, count as an atom's unless the density has a maximum there.", "The values leave out spin–orbit coupling."], "values": {"mean_charges_e": {"Ca": 1.46, "Pd": -0.69, "Cu": 0.05, "Sb": -0.07}, "charges_of_unlike_sites_e": {"Pd1": -0.54, "Pd2": -0.54, "Pd3": -0.84, "Sb1": -0.02, "Sb2": -0.09}, "mean_basin_volumes_Å3": {"Ca": 14.8, "Pd": 22.3, "Cu": 16.0, "Sb": 25.5}}, "structure": {"cell": {"a": 4.441, "c": 10.717}, "sites": [["Ca", "2g", 0, 0.5, 0.2539], ["Pd", "1a", 0, 0, 0], ["Pd", "1b", 0.5, 0.5, 0], ["Pd", "2g", 0, 0.5, 0.6237], ["Cu", "1c", 0.5, 0.5, 0.5], ["Sb", "1d", 0, 0, 0.5], ["Sb", "2g", 0, 0.5, 0.8628]], "relaxed_in": "r²SCAN", "starting_structure": "a calculated one from the Alexandria database"}, "ground_state": {"method": "r²SCAN", "program": "our DFT code", "energy_above_hull_meV_per_atom": 51, "magnetic_order": "none"}, "run_times": {"this_property": ["Our DFT code, r²SCAN single point with Bader charges (10 atoms, 432 k-points): 56 s on 4 vCPUs (AMD EPYC)."]}}